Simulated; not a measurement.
{"formula": "CaFeBN", "space_group": "P4/nmm", "property": "optical response and colour of a metal", "method": {"name": "r²SCAN", "program": "dft", "known_error": "In our tests on 21 metals, its reflectance near 633 nm missed the measured one by 4 percentage points in the median, but by 19 to 28 in copper, TiN and AuAl₂, and in an earlier test by 38 in VN."}, "notes": ["The spectrum is that of independent particles, without local fields or spin–orbit coupling. The free electrons' damping isn't calculated, but taken as 0.1 eV. The transitions between bands are smeared by 0.1 eV, and their lifetimes, which would smooth peaks and dips, are left out.", "A reflectance is a flat surface's at normal incidence, and the colour is that of its mirror reflection in daylight. They and ε are means over polarisations. The film is free-standing and has that mean ε, and the sunlight is AM1.5G. The sphere is far smaller than the wavelength, and a value for a range is a mean over photon energy.", "These are the figures of the magnetic order that is given, and can change much with that order. The plasma energy and colour can be far off if the moments are false.", "The lowest plasmon is taken as the first energy at which ε₁ rises through zero with an ε₂ under 2, or under 5 if that zero is sharp. The strongest peak of energy loss can lie far higher. Over 8 eV ε₁ often grazes zero, so the plasmon can be many eV wide, and another zero could have counted. Its energy hasn't been tested against measurement.", "The remaining notes are on the crystal's structure and ground state.", "r²SCAN can give a metal moments that are too large, or that the real one lacks, and can choose the wrong order."], "caution": "The crystal's structure or ground state is in some doubt; see the notes after the results.", "values": {"unscreened_plasma_energy_of_free_electrons_eV": 2.65, "least_unscreened_plasma_energy_over_polarisations_eV": 2.16, "polarisation_of_plasmon_and_onset": "across c", "lowest_plasmon_eV": 13.61, "interband_onset_eV": null, "reflectance_percent": {"450 nm": 30, "550 nm": 36, "633 nm": 34, "650 nm": 33}, "permittivity_at_633_nm": {"ε1": 5.1, "ε2": 7.6}, "interband_ε2": {"0.5 eV": 69, "0.75 eV": 16, "1 eV": 7.7, "1.25 eV": 7.1, "1.5 eV": 5.8, "2 eV": 7.6, "3 eV": 8.5, "5 eV": 4.1}, "colour_CIELAB": {"L*": 66, "a*": -3, "b*": 5, "C*": 6}, "sunlight_absorbed_by_an_opaque_piece_percent": 58, "daylight_through_a_10_nm_film_percent": 46, "width_of_hyperbolic_range_eV": 0.0, "absorption_of_a_small_sphere_in_water_um2_per_um3": {"400 to 700 nm": 19, "700 to 1350 nm": 12}, "mean_interband_ε2_from_800_to_2500_nm": 16}, "structure": {"origin_choice": 2, "cell": {"a": 3.475, "c": 8.02}, "sites": [["Ca", "2c", 0.25, 0.25, 0.346], ["Fe", "2a", 0.75, 0.25, 0], ["B", "2c", 0.25, 0.25, 0.8222], ["N", "2c", 0.25, 0.25, 0.6519]], "relaxed_in": "r²SCAN", "starting_structure": "a calculated one from the Alexandria database"}, "ground_state": {"method": "r²SCAN", "program": "dft", "energy_above_hull_meV_per_atom": 95, "magnetic_order": "ferromagnetic"}, "notes_on_the_results": {"notes": ["The free electrons' plasma energy is 2.65 eV (2.9 across c and 2.2 along c). The plasmon is given for light polarised across c, where the crystal conducts best. That polarisation's ε₁ first rises through zero at 0.33 eV, but with an ε₂ of 82 that is too damped to count as a plasmon. The lowest zero that is sharp, or has little loss, is the plasmon at 13.61 eV.", "Up to 8 eV, the mean ε₂ of the transitions between bands has local peaks of 74 at 0.4 eV, 8.5 at 2.3 eV and 4.8 at 7.3 eV. For light polarised across c, the ε₂ of the transitions between bands is already over 1 at 0.3 eV, the lowest energy that is looked at, so no onset is given. A clear window, in which it stays under 1 just above the plasmon, is looked for only where the plasmon lies under 5 eV.", "The absorption of a small sphere of it in water has no strong, clear peak between 0.5 and 5 eV, but rises to 57 μm² per μm³ by 5 eV. The sphere's plasmon needs ε₁ near −3.5 and a small ε₂.", "From 4.11 eV to 5.72 eV, ε₁ is negative for one polarisation and positive for another, and that is the widest of several such stretches. But to count as hyperbolic it has to be larger in size than ε₂ in both, and no such range is 0.05 eV wide. Within that stretch it comes nearest at 5.32 eV, where ε is 2.0 + 2.9i across c and −1.6 + 4.2i along c.", "The remaining notes are on the crystal's structure and ground state.", "Without a U, r²SCAN may turn an insulating nitride with moments into a metal: in our tests HSE06 opened a gap of over 0.3 eV in 12 of 40 such metals."]}, "run_times": {"this_property": ["r²SCAN single point with independent-particle optics (8 atoms, 1,024 k-points, 90 bands, k·p interpolation between the k-points, spin-polarised): 3.7 min on 4 vCPUs (Intel Xeon)."]}}